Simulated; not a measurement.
{"formula": "Sr2InTaO6", "space_group": "C2/m", "property": "point defect", "of": {"defect": "Ta on In's site"}, "method": {"name": "HSE06 supercell at one k-point, with the atoms held where r²SCAN left them after a search in PBEsol, and corrected for its size", "program": "VASP 6.6.1, with our DFT code for the band gap and the permittivities, and pydefect 0.10.1 for the correction", "known_error": "This sort of defect wasn't checked systematically, but donors' levels deeper than 0.1 eV were 0.3 eV from measured ones on average, and anion vacancies' 0.5 eV."}, "notes": ["Charges from +2 to −4 were calculated, in a supercell of 60 atoms whose images lie 9.9 Å apart. There, at one mean-value k-point, away from Γ, VASP relaxed 27 defect structures with PBEsol, and then, with r²SCAN, the best at each charge that the defect held. A relaxation stops, often at its first step in the second functional, once it is predicted to gain under 4 meV more in the first or 8 meV in the second, and that gain is counted. One that runs out of steps may have up to 50 meV left. The size correction (after Kumagai and Oba) uses a static permittivity of 18 to 32 by axis.", "Where Ta has a partly filled d or f shell, its levels are less sure, since its structures and spins come from semilocal functionals, and a hybrid too can misplace such a shell.", "Each charge's spin was chosen at a k-point that splits degenerate levels, and in PBEsol unless another came close there, so a higher one may be the true one. Only the nearest neighbours are listed, so longer bonds may be left out.", "The remaining notes are on the crystal's structure and ground state.", "In a wide-gap oxide of Ti, V, Nb, Ta, Mo or W, the gap in r²SCAN is typically 0 to 15% below the measured edge of absorption, by our tests."], "caution": "Some of these results are doubtful; see the notes after them.", "structure": {"cell": {"a": 9.923, "b": 5.746, "c": 5.785, "beta": 125.39}, "sites": [["Sr", "4i", 0.2495, 0, 0.7412], ["In", "2a", 0, 0, 0], ["Ta", "2d", 0, 0.5, 0.5], ["O", "4i", 0.261, 0, 0.1848], ["O", "8j", 0.0415, 0.2585, 0.3029]], "relaxed_in": "r²SCAN", "starting_structure": "a calculated one from the Materials Project"}, "values": {"host_band_gap_eV": 5.72, "stable_charges": [2, 1, 0, -1], "further_charges_may_be_stable": true, "transition_levels": [{"charges": "+2/+1", "above_valence_band_eV": 4.84, "below_conduction_band_eV": 0.89}, {"charges": "+1/0", "above_valence_band_eV": 5.16, "below_conduction_band_eV": 0.57}, {"charges": "0/-1", "above_valence_band_eV": 5.21, "below_conduction_band_eV": 0.51}]}, "ground_state": {"method": "r²SCAN", "program": "our DFT code", "energy_above_hull_meV_per_atom": 0, "magnetic_order": "none"}, "notes_on_the_results": {"notes": ["VASP then ran HSE06 on seven of the defect's structures and on the perfect cell, with the atoms held. Those are the states that were stable in r²SCAN or might become so, with any other spin that lay lowest in PBEsol but that neither of the two could hold, and the hybrid hasn't tested any other charge. The valence-band top is the perfect cell's highest level, moved by r²SCAN's step from its k-point to the true top, and the gap of 5.7 eV is HSE06's by our DFT code. These values leave out spin–orbit coupling, which narrows the ground state's gap by 0.02 eV.", "The study in r²SCAN has these doubts. At a charge of −3, but for the move of the conduction-band bottom to HSE06's, electrons are bound hardly more deeply than in the perfect crystal, if at all, and may lie on the host. So that charge isn't counted. The closed shell at a charge of −2 came out unstable beside a stable open one, from whose structure it wasn't started. So a lower form or spin of it may have been missed, and its energy and levels aren't settled. Whether a charge more negative than −2 is stable isn't known, since that turns on an energy that this method can't give. The hybrid ran only on its structures, so a level beside a charge of −2 and −3 isn't settled here either.", "As the Fermi level rises through the gap, the defect's charge goes from +2 to +1, then 0, then −1. (+2/+1) lies 4.84 eV above the valence-band top and 0.89 eV below the conduction-band bottom. (+1/0) lies 5.16 eV above the valence-band top and 0.57 eV below the conduction-band bottom. (0/−1) lies 5.21 eV above the valence-band top and 0.51 eV below the conduction-band bottom.", "Counting from the valence-band top, the study from r²SCAN's energies, in the same gap, has (+2/+1) at 4.88 eV; (+1/0) at 5.08 eV; (0/−1) at 5.14 eV; (−1/−3) at 5.72 eV. Not all of that study's levels are settled.", "At a charge of +2, it has 6 O at 2.01 Å, where In had 6 O at 2.15 Å. At a charge of +1, with one unpaired electron and 70% of the atoms' spin on one Ta, it has 6 O at 2.01 to 2.07 Å, where In had 6 O at 2.15 Å. At a charge of 0, with two unpaired electrons and 58% of the atoms' spin on one Ta, it has 6 O at 2.06 to 2.10 Å, where In had 6 O at 2.15 Å. At a charge of −1, with three unpaired electrons and 53% of the atoms' spin on one Ta, it has 6 O at 2.10 Å, where In had 6 O at 2.15 Å.", "The charge 0 is stable by only 0.02 eV, which is within this method's error, so it may not be stable at all. In such a compound of Ta, HSE06's gap may be too wide as well as too narrow, and the levels' depths err with it.", "Another form of this crystal is 4 meV per atom lower, so this one may be unstable to a distortion that this supercell can't hold."]}, "run_times": {"this_property": ["Our DFT code, r²SCAN single point (10 atoms, 4×4×4 k-mesh): 10 s on 4 vCPUs (AMD EPYC).", "Our DFT code, HSE06 single point with band energies (10 atoms, 48 k-points, bands at 4 k-points): 37 s on 16 vCPUs (AMD EPYC).", "Our DFT code, r²SCAN single point with band energies (10 atoms, 5×5×5 k-mesh, bands at 4 k-points): 11 s on 4 vCPUs (AMD EPYC).", "Our DFT code, r²SCAN DFPT Γ-point phonons, permittivity and Born charges with their ground state (10 atoms, 4×4×4 k-mesh, further k-points of its own for the field's response): 16 s on 16 vCPUs (AMD EPYC).", "pydefect, finite-size charge corrections, 34 runs: 1 to 5 s each on 4 vCPUs, summing to 92 s.", "Its runs, timed or not, include those on the perfect crystal, and the semilocal search for the defect's structures."]}}